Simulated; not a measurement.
{"formula": "GdTeCl", "space_group": "P4/nmm", "property": "altermagnetism and spin splitting", "method": {"name": "r²SCAN+rVV10", "program": "dft", "known_error": "Its classing of a given order agreed with a second analysis for all 137 antiferromagnets in our tests, so it is as sure as the calculated order and structure."}, "notes": ["These values belong to the calculated collinear order, which may well not be the real one, and another order would have others.", "In the calculated order, spins are opposed in half of the Gd–Gd pairs at 4.38 Å and in half at 4.93 Å. The real crystal's pattern can be another.", "The values leave out spin–orbit coupling.", "The remaining notes are on the crystal's structure and ground state.", "With spin–orbit coupling a gap in r²SCAN+rVV10 is usually too narrow, so it needn't be nearer the real one than the gap without.", "r²SCAN+rVV10 can choose the wrong magnetic order, or give one to a crystal that really has none."], "caution": "The crystal's structure or ground state is in some doubt; see the notes after the results.", "values": {"is_altermagnet": false, "largest_spin_moment_within_a_sphere_μB": 7.02}, "structure": {"origin_choice": 2, "cell": {"a": 4.376, "c": 8.044}, "sites": [["Gd", "2c", 0.25, 0.25, 0.2386], ["Te", "2c", 0.25, 0.25, 0.635], ["Cl", "2a", 0.75, 0.25, 0]], "relaxed_in": "r²SCAN+rVV10", "starting_structure": "a calculated one from the Alexandria database"}, "ground_state": {"method": "r²SCAN+rVV10", "program": "dft", "energy_above_hull_meV_per_atom": 0, "magnetic_order": "antiferromagnetic"}, "notes_on_the_results": {"notes": ["It isn't an altermagnet, since a translation takes one spin's atoms to the other's, which makes the two spins' bands the same at every k-point. None of the orders that were searched is one.", "The remaining notes are on the crystal's structure and ground state.", "At its size, the gap in r²SCAN+rVV10 is typically 20 to 40% too narrow, by our tests, and can be under half the real one."]}}